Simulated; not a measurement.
{"formula": "Ca2Ta2O7", "space_group": "C2/m", "property": "lattice thermal conductivity", "of": {"temperature_K": 600}, "method": {"name": "the phonons' Boltzmann equation with three-phonon, four-phonon and isotope scattering, and wave-like tunnelling between branches, on forces from r²SCAN", "program": "The DFT code, phono3py 4.13 and FourPhonon 1.3, with our own scripts for the force constants", "known_error": "In our test of r²SCAN near 300 K on 7 crystals with such strongly damped phonons, it was typically a factor of 1.4 from the measured value, and mostly too low."}, "notes": ["The crystal is taken as perfectly ordered, and any mixing of its elements on one kind of site, as in a solid solution, would usually lower the conductivity, and greatly if their masses differ widely.", "The conductivity is a mean over directions, for the perfect lattice as it is at 0 K, whether or not that survives to this temperature.", "The force constants were fitted to the forces in 128 randomly displaced supercells, with Born charges found by perturbation theory with r²SCAN.", "The strongest bonds set the cubic forces' share, which says little of a loosely held atom.", "The carriers' medians are weighted by the heat that each mode carries, and that of the free path needn't be the product of the other two. These medians follow whichever modes still carry the heat, so more scattering can raise them.", "Branches are counted from the lowest at each wavevector.", "The phonons' mesh has 810 wavevectors, and a listed mode's share of the heat is that of all its equivalent wavevectors together. The modes nearest Γ also stand for the longer waves that the mesh misses, so their shares, and those of the lowest frequencies, depend on the mesh. The four-phonon rates are sampled at random, so the lifetime and share of a mode that is scattered mostly that way can be far off.", "Tunnelling between branches is in the conductivity, and is left out of the shares of the heat and of the medians.", "An element's sites are numbered in the order in which the structure lists them.", "Wavevectors q are in the reciprocal axes of the conventional cell.", "The values leave out spin–orbit coupling.", "The remaining notes are on the crystal's structure and ground state.", "In a wide-gap oxide of Ti, V, Nb, Ta, Mo or W, the gap in r²SCAN is typically 0 to 15% below the measured edge of absorption, by our tests."], "caution": "Some of these results are doubtful; see the notes after them.", "structure": {"cell": {"a": 6.709, "b": 9.698, "c": 5.514, "beta": 100.68}, "sites": [["Ca", "4g", 0, 0.3122, 0], ["Ta", "4i", 0.255, 0, 0.3906], ["O", "2c", 0, 0, 0.5], ["O", "4i", 0.4345, 0, 0.707], ["O", "8j", 0.2265, 0.1588, 0.2055]], "relaxed_in": "r²SCAN", "starting_structure": "a calculated one from the Alexandria database"}, "values": {"conductivity_W_per_m_K": 2.6, "conductivity_by_axis_W_per_m_K": {"a": 3.0, "b": 2.2, "c": 2.5}, "isotopically_pure_conductivity_W_per_m_K": 2.6, "conductivity_in_100_nm_grains_W_per_m_K": 2.1, "conductivity_by_axis_within_one_100_nm_grain_W_per_m_K": {"a": 2.6, "b": 1.8, "c": 2.0}, "frequency_below_which_heat_is_carried_in_100_nm_grains_cm-1": {"50%": 54, "90%": 309}, "percent_of_heat_by_the_lowest_three_branches_in_100_nm_grains": 64, "lattice_thermal_diffusivity_mm2_per_s": 1.1, "isochoric_heat_capacity_MJ_per_m3_K": 2.38, "heat_carriers": {"median_free_path_nm": 16, "median_speed_km_per_s": 2.7, "median_lifetime_ps": 5.9, "percent_of_heat_capacity_that_carries_half_the_heat": 0.89}, "frequency_below_which_heat_is_carried_cm-1": {"50%": 47, "90%": 256}, "percent_of_heat_by_frequency_cm-1": {"0 to 50": 56, "50 to 100": 20, "100 to 150": 4, "150 to 200": 6, "200 to 250": 4, "250 to 300": 2, "300 to 350": 2, "350 to 400": 1, "400 to 450": 1, "over 450": 4}, "percent_of_heat_by_branch": {"1": 34, "2": 24, "3": 14, "4": 4, "5": 2, "6": 1, "7 to 33": 21}, "modes_that_carry_the_most_heat": [{"branch": 2, "at": "q = (0, 1/5, 1/9)", "equivalent_wavevectors": 4, "frequency_cm-1": 26, "speed_km_per_s": 3.2, "lifetime_ps": 26, "percent_of_heat": 2.4}, {"branch": 3, "at": "q = (0, 0, 1/9)", "equivalent_wavevectors": 2, "frequency_cm-1": 34, "speed_km_per_s": 4.8, "lifetime_ps": 17, "percent_of_heat": 2.2}, {"branch": 1, "at": "q = (0, 1/5, 0)", "equivalent_wavevectors": 2, "frequency_cm-1": 15, "speed_km_per_s": 2.2, "lifetime_ps": 67, "percent_of_heat": 1.8}, {"branch": 2, "at": "q = (0, 0, 1/9)", "equivalent_wavevectors": 2, "frequency_cm-1": 19, "speed_km_per_s": 3.0, "lifetime_ps": 36, "percent_of_heat": 1.8}, {"branch": 1, "at": "q = (1/9, 0, 0)", "equivalent_wavevectors": 2, "frequency_cm-1": 15, "speed_km_per_s": 2.8, "lifetime_ps": 52, "percent_of_heat": 1.7}, {"branch": 1, "at": "q = (1/9, 1/5, 0)", "equivalent_wavevectors": 4, "frequency_cm-1": 17, "speed_km_per_s": 2.8, "lifetime_ps": 24, "percent_of_heat": 1.7}, {"branch": 2, "at": "q = (0, 1/5, 0)", "equivalent_wavevectors": 2, "frequency_cm-1": 20, "speed_km_per_s": 3.0, "lifetime_ps": 34, "percent_of_heat": 1.7}, {"branch": 1, "at": "q = (1/9, 1/5, −1/9)", "equivalent_wavevectors": 4, "frequency_cm-1": 25, "speed_km_per_s": 2.9, "lifetime_ps": 24, "percent_of_heat": 1.7}], "heat_capacity_weighted_anharmonic_linewidth_percent_of_frequency": 5.8, "cubic_forces_at_classical_thermal_displacements_percent_of_harmonic": 21, "four_phonon_percent_of_heat_carrying_phonons_scattering": 19, "tunnelling_percent_of_conductivity": 19}, "ground_state": {"method": "r²SCAN", "program": "dft", "energy_above_hull_meV_per_atom": 58, "magnetic_order": "none"}, "notes_on_the_results": {"notes": ["The conductivity would be 22% higher without four-phonon scattering, and unchanged in the relaxation-time approximation.", "Our own correction for the longest sound waves, which phono3py's mesh samples poorly, gives 10% of the conductivity.", "The grains' walls are taken to scatter every phonon. The conductivity in grains includes 0.49 W/(m K) of tunnelling, which was calculated again with the walls' scattering added to the modes' widths. The values by axis within one grain include tunnelling.", "Tunnelling isn't calculated again for the mean values without four-phonon scattering and with one isotope of each element, but is held at 0.49 W/(m K).", "By the fitted force constants, the lowest optical mode at Γ is 69 cm⁻¹, moving the atoms mostly along b, with 52% of its kinetic energy on Ta and 47% on O (46% on O3); and the lowest mode of the waves that double the cell, at q = (1/2, 1/2, 0), is 43 cm⁻¹, with 66% of its kinetic energy on Ta, 17% on O (11% on O3) and 17% on Ca. A mode can be low because its atoms are heavy, so these shares needn't show which atom is held most loosely.", "At 600 K its phonons are strongly damped. Heat then also shifts their frequencies, which is left out, and can change the value by a third or more.", "A separate calculation of its harmonic spectrum, by frozen waves, found no imaginary mode at its own wavevectors.", "The remaining notes are on the crystal's structure and ground state.", "The crystal lies 58 meV per atom above another structure of this formula, one built by analogy with a form of Ca₂Nb₂O₇, in space group P2_1.", "Another structure of this formula, a measured one (COD 1001177) in space group Fd-3m, lies 42 meV per atom below the crystal."]}, "run_times": {"this_property": ["Drawing of randomly displaced supercells: 1 s on 4 vCPUs (Intel Xeon).", "r²SCAN single point, 78 runs: from 13 s (44 atoms, 4 k-points) to 26 s (44 atoms, 2×2×2 k-mesh) on 4 vCPUs (AMD EPYC), summing to 25 min.", "r²SCAN single point, 54 runs: from 7 s (55 atoms, 6 k-points) to 15 s (55 atoms, 2×2×2 k-mesh) on 16 vCPUs (AMD EPYC), summing to 8.9 min.", "r²SCAN DFPT permittivity and Born charges with their ground state (11 atoms, 60 k-points, further k-points of its own for the field's response): 9 s on 16 vCPUs (AMD EPYC).", "phono3py and FourPhonon, phonon Boltzmann transport with three-phonon scattering and randomly sampled four-phonon processes, after a fit of force constants to given forces (11 atoms, 810 three-phonon q-points): 5.7 min on 16 vCPUs (Intel Xeon).", "Together these used 5.6 vCPU-hours."]}}